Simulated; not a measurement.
{"formula": "ZnInGaO4", "space_group": "Cmcm", "property": "phonon spectrum", "method": {"name": "harmonic phonons by finite displacements in r²SCAN", "program": "The DFT code for the forces and phonopy 4.13 for the interpolation, with our own scripts for the force constants and sums", "known_error": "In our tests of r²SCAN on insulators without moments, the highest optical frequency at Γ, without any longitudinal shift, was typically 1.3% from the measured one (91 crystals) and the entropy at 298 K 1.2% (62), with nine in ten within about 6 and 4%, but one soft polar mode was 30% too low."}, "notes": ["The force constants are from frozen waves at 6 distinct wavevectors, on a superlattice that is at least 10 Å across.", "The LO–TO splitting is from Born charges and ε∞ found by perturbation theory with r²SCAN.", "The optical frequencies at Γ are without the shift of the longitudinal modes.", "The sums over the modes are given whether or not the crystal survives to each temperature, and leave out anharmonicity and thermal expansion.", "An instability between the calculated wavevectors could be missed, as could a weak one to a uniform strain.", "The Debye temperature is that of a Debye spectrum with the same mean frequency, and can lie far from the usual one, which rests on the sound waves.", "The dispersion's lines are in the reciprocal axes of the conventional cell, and run from Γ up to the wave that doubles the primitive cell. A point with * is interpolated, which is least sure for the lowest branches, and can make a real mode imaginary. At ζ = 0 the longitudinal modes have their shift for that direction.", "Wavevectors q are in the reciprocal axes of the conventional cell. After ≡ comes the shortest equivalent one.", "The remaining notes are on the crystal's structure and ground state.", "The gap of an oxide of Zn, Cd, In or tetravalent Sn in r²SCAN is often half the real one."], "caution": "The crystal's structure or ground state is in some doubt; see the notes after the results.", "structure": {"cell": {"a": 5.797, "b": 8.96, "c": 6.419}, "sites": [["Zn", "4c", 0, 0.3383, 0.25], ["In", "4a", 0, 0, 0], ["Ga", "4c", 0, 0.6536, 0.25], ["O", "8f", 0, 0.2367, 0.5119], ["O", "8g", 0.2389, 0.5086, 0.25]], "relaxed_in": "r²SCAN", "starting_structure": "a calculated one from the Alexandria database"}, "values": {"has_imaginary_modes": false, "highest_frequency_cm-1": 746, "optical_frequencies_at_gamma_cm-1": [59, 113, 114, 121, 126, 128, 145, 147, 159, 160, 208, 237, 243, 257, 261, 279, 279, 286, 312, 335, 360, 375, 380, 410, 420, 428, 480, 496, 504, 508, 527, 541, 561, 627, 639, 657, 664, 696, 722], "highest_longitudinal_frequency_at_gamma_cm-1": 746, "frequencies_at_zone_boundary_cm-1": {"q = (0, 0, 1/2)": [59, 59, 85, 85, 115, 115, 146, 146, 159, 159, 168, 168, 199, 199, 210, 210, 242, 242, 261, 261, 301, 301, 373, 373, 381, 381, 418, 418, 470, 470, 506, 506, 514, 514, 566, 566, 631, 631, 683, 683, 735, 735], "q = (1/2, 1/2, 0)": [63, 81, 95, 102, 108, 114, 120, 126, 142, 146, 148, 183, 185, 229, 229, 242, 252, 273, 276, 283, 293, 299, 355, 356, 388, 406, 419, 425, 442, 444, 511, 526, 540, 543, 571, 591, 629, 641, 659, 662, 710, 713], "q = (1, 0, 0) ≡ (0, 1, 0)": [68, 74, 102, 102, 103, 104, 113, 117, 120, 120, 120, 148, 175, 188, 218, 231, 250, 251, 289, 302, 317, 326, 350, 354, 366, 381, 406, 425, 429, 496, 500, 507, 530, 548, 557, 598, 626, 654, 663, 668, 697, 727], "q = (1, 0, 1/2) ≡ (0, 1, 1/2)": [82, 82, 108, 108, 109, 109, 134, 134, 137, 137, 158, 158, 196, 196, 213, 213, 262, 262, 264, 264, 318, 318, 355, 355, 390, 390, 396, 396, 447, 447, 504, 504, 540, 540, 582, 582, 638, 638, 688, 688, 707, 707], "q = (1/2, 1/2, 1/2)": [94, 94, 121, 121, 126, 126, 131, 131, 150, 150, 199, 199, 209, 209, 218, 218, 256, 256, 261, 261, 281, 281, 386, 386, 392, 392, 413, 413, 438, 438, 510, 510, 549, 549, 596, 596, 609, 609, 695, 695, 704, 704]}, "dispersion_cm-1": {"(ζ, 0, 0)": {"ζ = 0": [0, 0, 0, 59, 113, 121, 126, 128, 140, 145, 147, 159, 208, 225, 237, 244, 257, 261, 279, 279, 286, 312, 335, 375, 380, 404, 410, 420, 428, 480, 496, 504, 527, 541, 561, 627, 630, 639, 657, 664, 696, 722], "ζ = 1/2*": [59, 74, 83, 103, 107, 108, 117, 129, 135, 141, 153, 176, 210, 234, 239, 241, 249, 268, 271, 274, 303, 307, 356, 358, 389, 394, 407, 423, 451, 459, 508, 525, 536, 544, 574, 595, 621, 646, 659, 662, 709, 709], "ζ = 1": [68, 74, 102, 102, 103, 104, 113, 117, 120, 120, 120, 148, 175, 188, 218, 231, 250, 251, 289, 302, 317, 326, 350, 354, 366, 381, 406, 425, 429, 496, 500, 507, 530, 548, 557, 598, 626, 654, 663, 668, 697, 727]}, "(0, ζ, 0)": {"ζ = 0": [0, 0, 0, 59, 113, 114, 121, 126, 128, 145, 147, 159, 160, 209, 237, 243, 261, 262, 279, 279, 286, 312, 335, 360, 375, 380, 420, 428, 480, 496, 501, 504, 508, 527, 541, 619, 639, 641, 657, 664, 696, 746], "ζ = 1/2*": [50, 59, 69, 104, 107, 120, 123, 123, 123, 129, 136, 151, 170, 178, 199, 235, 263, 269, 284, 302, 308, 316, 329, 358, 376, 377, 425, 429, 438, 498, 500, 510, 514, 528, 555, 613, 625, 655, 658, 667, 697, 737], "ζ = 1": [68, 74, 102, 102, 103, 104, 113, 117, 120, 120, 120, 148, 175, 188, 218, 231, 250, 251, 289, 302, 317, 326, 350, 354, 366, 381, 406, 425, 429, 496, 500, 507, 530, 548, 557, 598, 626, 654, 663, 668, 697, 727]}, "(0, 0, ζ)": {"ζ = 0": [0, 0, 0, 59, 113, 114, 121, 126, 129, 145, 148, 159, 160, 208, 237, 243, 257, 261, 279, 282, 286, 312, 335, 360, 380, 410, 420, 428, 450, 480, 496, 504, 508, 527, 561, 568, 627, 639, 657, 696, 722, 742], "ζ = 1/4*": [28, 44, 91, 92, 110, 114, 118, 118, 133, 156, 156, 164, 179, 206, 222, 234, 248, 260, 268, 272, 290, 312, 345, 367, 378, 409, 412, 425, 457, 478, 501, 504, 507, 525, 563, 567, 626, 637, 667, 693, 726, 741], "ζ = 1/2": [59, 59, 85, 85, 115, 115, 146, 146, 159, 159, 168, 168, 199, 199, 210, 210, 242, 242, 261, 261, 301, 301, 373, 373, 381, 381, 418, 418, 470, 470, 506, 506, 514, 514, 566, 566, 631, 631, 683, 683, 735, 735]}}, "density_of_states": {"bin_width_cm-1": 40, "percent_of_modes": [0, 3, 11, 12, 5, 8, 7, 6, 2, 8, 6, 3, 5, 5, 3, 5, 3, 6, 1]}, "mean_frequency_cm-1": 345, "mean_frequency_by_element_cm-1": {"Zn": 182, "In": 175, "Ga": 247, "O": 453}, "debye_temperature_of_the_mean_frequency_K": 662, "widest_gap_cm-1": 0, "zero_point_energy_meV_per_atom": 64.2, "vibrational_free_energy_meV_per_atom": {"50 K": 64, "100 K": 62, "200 K": 53, "298 K": 35, "600 K": -55, "1000 K": -229}, "vibrational_entropy_J_per_K_mol_atoms": {"50 K": 1.4, "100 K": 5.3, "200 K": 13.5, "298 K": 20.5, "600 K": 35.6, "1000 K": 47.7}, "isochoric_heat_capacity_J_per_K_mol_atoms": {"50 K": 3.3, "100 K": 8.4, "200 K": 15.5, "298 K": 19.3, "600 K": 23.2, "1000 K": 24.3}, "isochoric_specific_heat_at_298_K_J_per_g_K": 0.431, "mean_on_site_force_constant_N_per_m": {"Zn": 176, "In": 267, "Ga": 354, "O": 221}, "rms_displacement_along_one_axis_at_298_K_Å": {"Zn": 0.086, "In": 0.066, "Ga": 0.07, "O": 0.081}, "rms_displacement_along_one_axis_at_0_K_Å": {"Zn": 0.043, "In": 0.033, "Ga": 0.037, "O": 0.055}, "rms_displacement_by_axis_at_298_K_Å": {"Zn": {"a": 0.103, "b": 0.073, "c": 0.079}, "In": {"a": 0.072, "b": 0.065, "c": 0.061}, "Ga": {"a": 0.074, "b": 0.064, "c": 0.071}, "O": {"a": 0.093, "b": 0.073, "c": 0.076}}}, "ground_state": {"method": "r²SCAN", "program": "dft", "energy_above_hull_meV_per_atom": 62, "magnetic_order": "none"}, "notes_on_the_results": {"notes": ["The zone's boundary is listed only where a wave doubles the cell. The softest mode there has 39% of its kinetic energy on In, 27% on Zn, 18% on Ga and 16% on O, and moves the atoms mostly along a.", "The spectrum has no gap wider than 6 cm⁻¹.", "The remaining notes are on the crystal's structure and ground state.", "Another structure of this formula, one from the Materials Project in space group R3m, lies 40 meV per atom below the crystal."]}, "run_times": {"this_property": ["r²SCAN single point (14 atoms, 192 k-points): 17 s on 4 vCPUs (AMD EPYC).", "r²SCAN single point, 63 runs: from 7 s (14 atoms, 192 k-points) to 35 s (28 atoms, 96 k-points) on 16 vCPUs (AMD EPYC), summing to 21 min.", "r²SCAN DFPT permittivity and Born charges with their ground state (14 atoms, 96 k-points, further k-points of its own for the field's response): 48 s on 16 vCPUs (AMD EPYC).", "phonopy, phonon spectrum and thermal properties from given force constants (14 atoms): 7 s on 4 vCPUs (Intel Xeon).", "phonopy, phonon density of states from given force constants (14 atoms): 3 s on 4 vCPUs (Intel Xeon).", "phonopy, phonon dispersion from given force constants (14 atoms): 2 s on 4 vCPUs (Intel Xeon).", "Together these used 5.9 vCPU-hours."]}}